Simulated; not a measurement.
{"formula": "GaAl4Sb5", "space_group": "Imm2", "property": "piezoelectric response", "method": {"name": "r²SCAN+rVV10, from the Berry phases and stresses of strained cells, the Born charges and the vibrations at Γ, at 0 K, with the response to a field in r²SCAN", "program": "dft", "known_error": "In our tests of r²SCAN on three crystals like wurtzite, d₃₃ was 2 to 20% from the measured one, and a soft crystal's coefficients, or those whose electrons' and atoms' parts largely cancel, can be much further off."}, "notes": ["The coefficients are the independent ones of one domain, in Voigt's notation, with x along a and y in the plane of a and b. e is for a held strain, and d for a free crystal.", "The values leave out spin–orbit coupling.", "The remaining notes are on the crystal's structure and ground state.", "The gap in r²SCAN+rVV10 is typically 20 to 30% too narrow, by our tests.", "With spin–orbit coupling a gap in r²SCAN+rVV10 is usually too narrow, so it needn't be nearer the real one than the gap without."], "caution": "Some of these results are doubtful; see the notes after them.", "values": {"largest_longitudinal_e_C_per_m2": 0.13, "largest_longitudinal_d_pC_per_N": 1.5, "largest_shear_d_pC_per_N": 2.7, "size_of_hydrostatic_d_pC_per_N": 0.0, "largest_longitudinal_g_mV_m_per_N": 14.1, "largest_thickness_coupling_k2_percent": 0.1, "largest_shear_thickness_coupling_k2_percent": 0.3, "largest_clamped_film_e31f_C_per_m2": 0.11, "largest_harvesting_figure_GPa": 0.1, "e_C_per_m2": {"e15": -0.11, "e24": 0.11, "e31": -0.11, "e32": 0.11, "e33": 0.0}, "d_pC_per_N": {"d15": -2.7, "d24": 2.6, "d31": -1.3, "d32": 1.3, "d33": 0.0}, "elastic_constants_GPa": {"C11": 106, "C12": 23.1, "C13": 42.1, "C22": 106, "C23": 42.1, "C33": 87.3, "C44": 41.5, "C55": 41.6, "C66": 22.8}}, "structure": {"cell": {"a": 4.352, "b": 21.729, "c": 6.143}, "sites": [["Ga", "2a", 0, 0, 0], ["Al", "4d", 0, 0.1996, 0.0008], ["Al", "4d", 0, 0.4004, 0.0003], ["Sb", "2b", 0, 0.5, 0.7474], ["Sb", "4d", 0, 0.0994, 0.7504], ["Sb", "4d", 0, 0.3, 0.7509]], "relaxed_in": "r²SCAN+rVV10", "starting_structure": "a calculated one from the Materials Project"}, "ground_state": {"method": "r²SCAN+rVV10", "program": "dft", "energy_above_hull_meV_per_atom": 2, "magnetic_order": "none"}, "notes_on_the_results": {"notes": ["The longitudinal e is largest in size along (x, y, z) = (0.82, 0.00, 0.58), at −0.13 C/m². Of that, −0.66 comes from the electrons with the atoms held, and +0.53 from the atoms' shifts, to which the vibration at 317 cm⁻¹ (82% Al and 18% Sb, by kinetic energy) gives +0.30.", "A plate's most nearly longitudinal thickness vibration has a coupling k² of up to 0.1%, with the plate's normal along (x, y, z) = (0.81, 0.00, 0.58). Along it, the static permittivity with the cell held is 12.3, and the stiffness against stretching is 113 GPa. A shear thickness vibration's k² is up to 0.3%, with the normal along a. Its motion is along (x, y, z) = (0.00, 0.00, 1.00), with an e of 0.11 C/m² in size and a stiffness at zero field of 41.6 GPa. The static permittivity along that normal is 12.3.", "In a film that its substrate holds in the plane, the transverse coefficient e₃₁,f, which is the charge on its faces for a stretch in the plane, is up to 0.11 C/m² in size, with the film's normal along c. With that normal, e₃₁,f is +0.11 C/m² for a stretch along (x, y, z) = (0.00, 1.00, 0.00), against −0.11 for one across that. Of the +0.11, +0.57 comes from the electrons with the atoms held, and −0.46 from the atoms' shifts, to which the vibration at 320 cm⁻¹ (85% Al and 15% Sb, by kinetic energy) gives −0.27. The harvesting figure e₃₁,f²/ε is up to 0.1 GPa, with the normal along c, where the film's relative permittivity is 12.2.", "In size, the largest longitudinal d is 1.5 pC/N, along (x, y, z) = (0.81, 0.00, 0.58). The largest voltage coefficient g of a plate with electrodes on its faces, which is d over the free crystal's permittivity, both along its normal, is 14.1 mV m/N, along (x, y, z) = (0.81, 0.00, 0.58). The largest shear coefficient of any cut is 2.7 pC/N in size, with the field along a, and the shear in a plane that contains the field. The hydrostatic coefficient, which is the polarisation that an equal pressure on all sides gives, is 0.0 pC/N in size. For a field along the polar axis, in whichever sense gives the larger result, the least of the three principal strain coefficients is −1.3 pC/N.", "The electrons' and the atoms' parts largely cancel, so e and the figures that follow from it are rough."]}, "run_times": {"this_property": ["r²SCAN+rVV10 finite-difference Γ-point phonons with their ground state (10 atoms, 64 k-points): 8.6 min on 16 vCPUs (Intel Xeon).", "r²SCAN DFPT permittivity and Born charges with their ground state (10 atoms, 64 k-points, 1,568-point k-mesh for the field's response in a reduced basis): 4.2 min on one H100 GPU.", "r²SCAN+rVV10 single point with Berry-phase polarisation, 2 runs (10 atoms, 8×8×8 k-mesh): 52 to 69 s each on 16 vCPUs (AMD EPYC).", "r²SCAN+rVV10 single point with Berry-phase polarisation, 5 runs (10 atoms, 8×8×8 k-mesh): 10 to 11 s each on one H100 GPU, summing to 51 s.", "Together these used 2.8 vCPU-hours and 5.0 min of an H100."]}}